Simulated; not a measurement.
{"formula": "BaAlF5", "space_group": "P2_1", "property": "refractive index and optical absorption", "method": {"name": "r²SCAN by independent particles, moved to HSE06's gap, without excitons, local fields, phonons or spin–orbit coupling", "program": "dft", "known_error": "In our tests on 54 crystals with direct gaps over 1.2 eV, it missed the refractive index measured below the gap by 3% on average, while Abbe numbers were about a quarter too high, and absorption near the edge was often only half the measured."}, "notes": ["The onsets rest on HSE06's gap, which is too narrow in such halides, and leave out excitons, which lower a real edge and so take back part of that error. In our tests on five, that gap lay from 1.5 eV under the measured edge of absorption to 0.3 above it.", "The remaining notes are on the crystal's structure and ground state.", "A real form can lie above another if it is made at high pressure or temperature. DFT can also misrank two forms, as r²SCAN puts rutile above anatase, and hcp Co above bcc.", "The gap of a halide in r²SCAN is typically 25 to 35% too narrow, by our tests."], "values": {"refractive_index_at_long_wavelengths": 1.47, "electronic_permittivity": 2.17, "refractive_index_at_589_nm": 1.48, "birefringence_at_long_wavelengths": 0.004, "birefringence_at_589_nm": 0.004, "abbe_number": 110, "onset_of_direct_absorption_at_1_per_μm_eV": 9.97, "onset_above_band_gap_eV": 0.17, "onset_of_direct_absorption_at_10_per_μm_eV": 10.67, "direct_absorption_at_589_nm_per_μm": 0, "efficiency_of_an_ideal_solar_cell_0.5_μm_thick_by_direct_absorption_percent": 0.0}, "structure": {"cell": {"a": 5.257, "b": 9.672, "c": 7.383, "beta": 91.17}, "sites": [["Ba", "2a", 0.0147, 0, 0.387], ["Ba", "2a", 0.4856, 0.3459, 0.1401], ["Al", "2a", 0.017, 0.6308, 0.0758], ["Al", "2a", 0.4745, 0.2356, 0.6311], ["F", "2a", 0.0128, 0.7593, 0.9019], ["F", "2a", 0.0475, 0.5141, 0.2585], ["F", "2a", 0.2, 0.2453, 0.7953], ["F", "2a", 0.2306, 0.5331, 0.9424], ["F", "2a", 0.2496, 0.0497, 0.0307], ["F", "2a", 0.2475, 0.252, 0.448], ["F", "2a", 0.2735, 0.7369, 0.5279], ["F", "2a", 0.2949, 0.7296, 0.1749], ["F", "2a", 0.4407, 0.0555, 0.6376], ["F", "2a", 0.4882, 0.4171, 0.6588]], "relaxed_in": "r²SCAN", "starting_structure": "a measured one from the Crystallography Open Database"}, "ground_state": {"method": "r²SCAN", "program": "dft", "energy_above_hull_meV_per_atom": 9, "magnetic_order": "none"}, "notes_on_the_results": {"notes": ["Every transition is moved up by 1.32 eV, which makes the least direct gap 9.79 eV, as in HSE06. That is also its band gap.", "The transition across r²SCAN's least direct gap, at Γ, is forbidden or nearly so: its Kane energy 2|p|²/m is under 0.01 eV. The first transition at that point whose mean Kane energy is 1 eV or more lies 0.06 eV higher.", "Some polarisation reaches 1 per μm at 9.87 eV, and at 10.05 eV all of them do, a spread of 0.18 eV. The first polarisation lies at 27° from a and the last along b, 90° apart.", "Up to 17 eV, the mean ε₂, smoothed, has peaks of 2.6 at 12.2 eV and 1.5 at 15.1 eV.", "The remaining notes are on the crystal's structure and ground state.", "The crystal lies 9 meV per atom above another structure of this formula, a measured one (COD 1000129) in space group P2_12_12_1."]}, "run_times": {"this_property": ["HSE06 single point with band energies (28 atoms, 12 k-points, bands at 4 k-points): 29 s on 16 vCPUs (AMD EPYC).", "r²SCAN single point with independent-particle optics (28 atoms, 48 k-points, 119 empty bands): 24 min on 4 vCPUs (AMD EPYC).", "r²SCAN single point with independent-particle optics (28 atoms, 48 k-points, 1 k-point for the optics, 86 empty bands): 21 s on 16 vCPUs (AMD EPYC).", "Together these used 1.8 vCPU-hours."]}}